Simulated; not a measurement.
{"formula": "Cu7AgAu4", "space_group": "C2/m", "property": "Mössbauer parameters", "of": {"nucleus": "197Au"}, "method": {"name": "r²SCAN", "program": "dft", "known_error": "Those of linear gold(I) were 11 to 38% too small, and those of square-planar gold(III) up to 1.9 mm/s off, most of all where the measured one is near zero."}, "notes": ["Spin–orbit coupling is left out, which can move the gradients at and beside Au. In our tests it moved some heavy elements' by next to nothing, and Bi's in Bi₂Se₃ by over half.", "Where the asymmetry is near 1, the signs and Vzz's axis say little.", "The line was fitted to shifts from −1.47 to +2.45 mm/s, so one outside that range may be further off."], "values": {"sites": {"Au1": {"isomer_shift_mm_per_s": null, "quadrupole_splitting_mm_per_s": 1.08, "Vzz_1e21_V_per_m2": 8.92, "asymmetry": 0.94, "Vzz_axis": "at 78° to its shortest bond (to Cu)"}, "Au2": {"isomer_shift_mm_per_s": null, "quadrupole_splitting_mm_per_s": 0.76, "Vzz_1e21_V_per_m2": 6.95, "asymmetry": 0.44, "Vzz_axis": "along b"}}}, "structure": {"cell": {"a": 16.986, "b": 3.918, "c": 5.382, "beta": 103.94}, "sites": [["Cu", "2a", 0, 0, 0], ["Cu", "4i", 0.2325, 0, 0.8411], ["Cu", "4i", 0.2989, 0, 0.4738], ["Cu", "4i", 0.4412, 0, 0.7251], ["Ag", "2c", 0, 0, 0.5], ["Au", "4i", 0.1544, 0, 0.2048], ["Au", "4i", 0.3984, 0, 0.1862]], "relaxed_in": "r²SCAN", "starting_structure": "a calculated one from the Alexandria database"}, "ground_state": {"method": "r²SCAN", "program": "dft", "energy_above_hull_meV_per_atom": 90, "magnetic_order": "none"}, "notes_on_the_results": {"notes": ["The parameters are for atoms at rest. Velocities are for the γ ray of 77.3 keV. The splitting has the sign of eQVzz, for the ground level's tabulated quadrupole moment Q of +547 mb (Stone, IAEA, INDC(NDS)-0833, 2021). A site's number counts its element's sites in the structure's order.", "At Au1 the isomer shift comes out as +2.58 mm/s.", "At Au2 the isomer shift comes out as +1.43 mm/s.", "By Löwdin's projections in the DFT code, Au1's d orbitals hold 9.75 electrons, and dxy + dx²−y² − (dxz + dyz)/2 − dz² is −0.02, with z along the axis of Vzz; Au2's d orbitals hold 9.78 electrons, and dxy + dx²−y² − (dxz + dyz)/2 − dz² is −0.02, with z along the axis of Vzz. These counts move charge from anions to cations, so they compare only between sites with like neighbours, and to about 0.03 electron. A positive imbalance makes Vzz more positive, but uneven p orbitals, which aren't counted, often outweigh it.", "The isomer shift is against a source in Pt, from the density at the nucleus by a straight line that is fitted to the measured shifts of 12 sites. It misses those by nearly a fifth of their range, so the shift isn't given as a value."]}, "run_times": {"this_property": ["r²SCAN single point with electric field gradients (12 atoms, 1,152 k-points): 67 s on 16 vCPUs (Intel Xeon).", "r²SCAN single point with electric field gradients on a coarser k-mesh as a check (12 atoms, 560 k-points): 92 s on 4 vCPUs (Intel Xeon).", "r²SCAN single point (12 atoms, 560 k-points): 38 s on 16 vCPUs (Intel Xeon).", "Together these used 34 vCPU-minutes."]}}